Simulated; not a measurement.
{"formula": "Y2ScPd3", "space_group": "P-3m1", "property": "orbital make-up of the electronic states", "method": {"name": "r²SCAN, with Löwdin's projections of the states", "program": "our DFT code", "known_error": "In our tests on 61 crystals, our DFT code and VASP agreed within 0.05 eV on a centre and 1 point on a share nine times in ten, but another choice of orbitals often changes a share by 10 to 60% of itself, and typically moves a centre by 0.1 eV, or by 0.3 for an early metal's d and 0.7 for a metal's p."}, "notes": ["Our DFT code projects the states on free atoms' orbitals, made orthogonal by Löwdin's method, and our own script averages over energy, so counts and shares are approximate.", "A shell's centre is the mean energy of the middle 80% of its filled states, over all its element's atoms, and its marks are the means around their 10% and 90% points. Its count includes its share of the bonds, so a formally empty shell has one too.", "Energies are from the Fermi level, and states are counted down to −12 eV, or −17 for Y 4d and Sc 3d. A shell may have gaps between its marks, so its centre is a mean and needn't be a level. Weight in a distant band can pull a mark far out, and the centre too.", "Densities of states are of both spins, and are converged to about 5%, except beside narrow peaks and in dips. Those at the Fermi level are averaged over about 0.1 eV, so beside a steep edge they take in its tail.", "The rest of the states lies in shells that aren't named, such as most elements' outer s, or in no orbital, as between the atoms. Most metals' empty p shells aren't projected on, so their neighbours' counts and shares take in part of that weight.", "The d shells of Y and Sc are wide enough to take in part of the neighbours' states, so their weight in the filled states and at the Fermi level can be too high."], "structure": {"cell": {"a": 4.852, "c": 11.944}, "sites": [["Y", "1a", 0, 0, 0], ["Y", "1b", 0, 0, 0.5], ["Y", "2d", "1/3", "2/3", 0.1728], ["Sc", "2d", "1/3", "2/3", 0.6633], ["Pd", "2c", 0, 0, 0.257], ["Pd", "2d", "1/3", "2/3", 0.4179], ["Pd", "2d", "1/3", "2/3", 0.9023]], "relaxed_in": "r²SCAN", "starting_structure": "a calculated one from the Alexandria database"}, "values": {"filled_shells": {"Y 4d": {"electrons_per_atom": 2.0, "centre_eV": -2.54, "lower_mark_eV": -4.4, "upper_mark_eV": -0.3}, "Sc 3d": {"electrons_per_atom": 1.7, "centre_eV": -2.23, "lower_mark_eV": -4.2, "upper_mark_eV": -0.2}, "Pd 4d": {"electrons_per_atom": 9.3, "centre_eV": -3.51, "lower_mark_eV": -4.3, "upper_mark_eV": -2.5}}, "states_at_the_fermi_level_per_eV_per_atom": 0.6, "mean_states_per_eV_per_atom_in_ranges_from_the_fermi_level": {"−1.5 to 0 eV": 0.48, "−0.3 to 0 eV": 0.57, "0 to 0.3 eV": 0.65, "0 to 1.5 eV": 1.02}, "shares_at_the_fermi_level_percent": {"Y 4d": 38, "Sc 3d": 20, "Pd 4d": 15, "the rest": 27}, "states_at_the_fermi_level_per_eV_per_atom_of_its_element": {"Y 4d": 0.68, "Sc 3d": 0.73, "Pd 4d": 0.18}}, "ground_state": {"method": "r²SCAN", "program": "our DFT code", "energy_above_hull_meV_per_atom": 44, "magnetic_order": "none"}, "notes_on_the_results": {"notes": ["Within 1.5 eV of the Fermi level the density of states, per eV and atom and averaged over about 0.1 eV, is highest (1.61) at +1.15 eV. It stays above half of that from +0.53 to +1.48 eV. Within 1.5 eV of the Fermi level it is lowest (0.41) at −0.45 eV."]}, "run_times": {"this_property": ["Our DFT code, r²SCAN single point with density of states (12 atoms, 243 k-points, 1,536-point k-mesh for the density of states): 33 s on 16 vCPUs (Intel Xeon)."]}}